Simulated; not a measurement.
{"series": "added X (4.0 per nm², or 1/4 for each (1×1) cell of the unreconstructed face), on Ru(0001), with a quarter layer of O in hcp hollows (2×2)", "what_changes": "the halogen X", "about": "These values are gathered from the members' own records, and the series may have further members that aren't given here. A pair of members is compared in the methods that have both. The methods disagree on it if two put it in opposite orders, each by more than any stated margin, and it's otherwise too close to tell if one is within that margin. Signs are counted likewise. A percentage is null where the mean size is within the margin. Agreement between methods doesn't show that they're right.", "quantities": [{"quantity": "the mean energy of 1/2 X₂(g) → X(surface), in eV", "methods_and_checks": ["r²SCAN+rVV10, on the lowest structures that a search on learned potentials and DFT's relaxations found. A mean or a change counts from the starting surface. RPBE and rev-vdW-DF2 are single points on the r²SCAN+rVV10 structures and lattice, and of those only rev-vdW-DF2 has dispersion. The cell keeps the untreated lattice, so a modified layer can be strained. Energies have no zero-point, thermal or spin–orbit terms, and none is a barrier. Against measurements, r²SCAN+rVV10 overbound atoms on metals by a mean 12% of their bonds (28% for halogens), where RPBE erred by 5%, and its shifts of levels were off by 38%. Both missed our marks."], "members": [{"member": "F", "note": "The added atoms lie on the surface, and break none of its back bonds.", "r²SCAN+rVV10": -3.18, "RPBE": -2.65, "rev-vdW-DF2": -2.97}, {"member": "Cl", "note": "Back bonds broken in the cell: 4. Added atoms that lie beneath a neighbour: 0. The starting surface's adsorbed O counts among its own atoms, so an O's hop to another site also breaks back bonds. New bonds among the surface's own atoms: 4 Ru–O.", "r²SCAN+rVV10": -2.37, "RPBE": -1.56, "rev-vdW-DF2": -2.12}], "agreement": {"margin": 0.03, "all methods": {"on_each_member's_sign": {"agree": 2, "disagree": 0}, "on_each_pair's_order": {"agree": 1, "disagree": 0}}, "RPBE against r²SCAN+rVV10": {"on_each_member's_sign": {"agree": 2, "disagree": 0}, "on_each_pair's_order": {"agree": 1, "disagree": 0}, "mean_difference": 0.67, "mean_absolute_difference_as_percent_of_the_mean_size": 24.1, "mean_absolute_difference_in_changes_between_members_as_percent_of_their_mean_size": 34.6}, "rev-vdW-DF2 against r²SCAN+rVV10": {"on_each_member's_sign": {"agree": 2, "disagree": 0}, "on_each_pair's_order": {"agree": 1, "disagree": 0}, "mean_difference": 0.23, "mean_absolute_difference_as_percent_of_the_mean_size": 8.3, "mean_absolute_difference_in_changes_between_members_as_percent_of_their_mean_size": 4.9}}}, {"quantity": "the change of the work function, in eV", "methods_and_checks": [{"for": ["F"], "about": "r²SCAN+rVV10, on the lowest structures that a search on learned potentials and DFT's relaxations found. A mean or a change counts from the starting surface. RPBE and rev-vdW-DF2 are single points on the r²SCAN+rVV10 structures and lattice, and of those only rev-vdW-DF2 has dispersion. The cell keeps the untreated lattice, so a modified layer can be strained. Energies have no zero-point, thermal or spin–orbit terms, and none is a barrier. Against measurements, r²SCAN+rVV10 overbound atoms on metals by a mean 12% of their bonds (28% for halogens), where RPBE erred by 5%, and its shifts of levels were off by 38%. Both missed our marks."}, {"for": ["Cl"], "about": "r²SCAN+rVV10, on the lowest structures that a search on learned potentials and DFT's relaxations found. A mean or a change counts from the starting surface. RPBE and rev-vdW-DF2 are single points on the r²SCAN+rVV10 structures and lattice, and of those only rev-vdW-DF2 has dispersion. The cell keeps the untreated lattice, so a modified layer can be strained. Energies have no zero-point, thermal or spin–orbit terms, and none is a barrier. Against measurements, r²SCAN+rVV10 overbound atoms on metals by a mean 12% of their bonds (28% for halogens), where RPBE erred by 5%, and its shifts of levels were off by 38%. Both missed our marks. A rebuilt layer's shift of levels depends on the structure that its search ended in, which all the methods share. In 76 such layers a second search moved it by a mean 22% (0.24 eV) in r²SCAN+rVV10, and by up to 2 eV, with a change of sign. It moved 78 plain overlayers' shifts by a mean 4%, and seven of those by 0.05 to 0.5 eV."}], "members": [{"member": "F", "r²SCAN+rVV10": 1.49, "RPBE": 1.41, "rev-vdW-DF2": 1.37}, {"member": "Cl", "r²SCAN+rVV10": 0.03, "RPBE": 0.02, "rev-vdW-DF2": -0.09}], "agreement": {"margin": 0.03, "all methods": {"on_each_member's_sign": {"agree": 1, "disagree": 0, "too_close_to_tell": 1}, "on_each_pair's_order": {"agree": 1, "disagree": 0}}, "RPBE against r²SCAN+rVV10": {"on_each_member's_sign": {"agree": 1, "disagree": 0, "too_close_to_tell": 1}, "on_each_pair's_order": {"agree": 1, "disagree": 0}, "mean_difference": -0.045, "mean_absolute_difference_as_percent_of_the_mean_size": 5.9, "mean_absolute_difference_in_changes_between_members_as_percent_of_their_mean_size": 4.8}, "rev-vdW-DF2 against r²SCAN+rVV10": {"on_each_member's_sign": {"agree": 1, "disagree": 0, "too_close_to_tell": 1}, "on_each_pair's_order": {"agree": 1, "disagree": 0}, "mean_difference": -0.12, "mean_absolute_difference_as_percent_of_the_mean_size": 15.8, "mean_absolute_difference_in_changes_between_members_as_percent_of_their_mean_size": 0.0}}}, {"quantity": "the energy to take off RuO₂X₂(g), in eV", "methods_and_checks": ["r²SCAN+rVV10. Each value is one local removal from the lowest structure that a search found, with ligands from within 5 Å. What stays behind was only relaxed, so a value is an upper bound, and can jump by several eV between members with the atom that was within reach and how well its hole heals. All the methods share those structures, so their agreement doesn't make such a jump a trend in etching. None has been checked against a measurement. RPBE and rev-vdW-DF2 are single points on the r²SCAN+rVV10 structures and lattice, and of those only rev-vdW-DF2 has dispersion. The cell keeps the untreated lattice, so a modified layer can be strained. Energies have no zero-point, thermal or spin–orbit terms, and none is a barrier."], "members": [{"member": "F", "note": "Bonds cut: 5 Ru–O, 2 Ru–F and 9 Ru–Ru. It had 1 of its 4 ligands, and took 3 from other atoms.", "r²SCAN+rVV10": 8.81, "RPBE": 6.01, "rev-vdW-DF2": 8.04}, {"member": "Cl", "note": "Bonds cut: 9 Ru–Ru, 6 Ru–Cl and 5 Ru–O. It had 1 of its 4 ligands, and took 3 from other atoms.", "r²SCAN+rVV10": 9.42, "RPBE": 5.87, "rev-vdW-DF2": 8.48}], "agreement": {"margin": 0.03, "all methods": {"on_each_member's_sign": {"agree": 2, "disagree": 0}, "on_each_pair's_order": {"agree": 0, "disagree": 1}}, "RPBE against r²SCAN+rVV10": {"on_each_member's_sign": {"agree": 2, "disagree": 0}, "on_each_pair's_order": {"agree": 0, "disagree": 1}, "mean_difference": -3.18, "mean_absolute_difference_as_percent_of_the_mean_size": 34.8, "mean_absolute_difference_in_changes_between_members_as_percent_of_their_mean_size": 123.0}, "rev-vdW-DF2 against r²SCAN+rVV10": {"on_each_member's_sign": {"agree": 2, "disagree": 0}, "on_each_pair's_order": {"agree": 1, "disagree": 0}, "mean_difference": -0.855, "mean_absolute_difference_as_percent_of_the_mean_size": 9.4, "mean_absolute_difference_in_changes_between_members_as_percent_of_their_mean_size": 27.9}}}]}